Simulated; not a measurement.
{"formula": "CoInZrS3", "space_group": "Cmcm", "property": "band gap", "method": {"name": "HSE06, without phonons or spin–orbit coupling", "program": "dft", "known_error": "In our tests on 44 magnetic insulators of 3d metals, HSE06 missed the measured gap, mostly an edge of absorption, by 0.7 eV on average, and was usually too wide."}, "notes": ["Whether the gap is direct is judged in the zone of the magnetic cell, which is twice as large as the crystal's primitive cell and folds its bands.", "HSE06 can open a false gap in a magnetic chalcogenide, pnictide or intermetallic compound of V, Cr, Fe, Co or Ni that is really a metal, or make a real gap far too wide: in one of our tests three times the measured one.", "HSE06 with spin–orbit coupling isn't set up here for magnets.", "Spin–orbit coupling, which is left out, may change this gap.", "The remaining notes are on the crystal's structure and ground state.", "r²SCAN's large moments can open a gap in a chalcogenide or pnictide of Fe, Co or Ni that is really a metal, as FeSe is, though a real gap may also be over twice as wide.", "r²SCAN can choose the wrong magnetic order, or give one to a crystal that really has none.", "r²SCAN puts the magnetic metals Cr, Fe and Co too low in energy beside many of their compounds, so this crystal's energy above the hull may be too high."], "values": {"band_gap_eV": 1.11, "gap_type": "indirect", "least_direct_gap_eV": 1.22, "band_gap_with_spin_orbit_eV": null}, "structure": {"cell": {"a": 3.66, "b": 14.034, "c": 9.805}, "sites": [["Co", "4c", 0, 0.4535, 0.25], ["In", "4c", 0, 0.7319, 0.25], ["Zr", "4a", 0, 0, 0], ["S", "4c", 0, 0.0576, 0.25], ["S", "8f", 0, 0.3741, 0.0498]], "relaxed_in": "r²SCAN", "starting_structure": "a calculated one from the Open Quantum Materials Database"}, "ground_state": {"method": "r²SCAN", "program": "dft", "energy_above_hull_meV_per_atom": 50, "band_gap_eV": 0.55, "magnetic_order": "antiferromagnetic"}, "run_times": {"this_property": ["HSE06 single point with band energies (24 atoms, 20 k-points, bands at 8 k-points, spin-polarised): 2.1 min on 16 vCPUs (AMD EPYC)."]}}